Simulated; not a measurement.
{"material": "amorphous Fe₇₂B₂₀Co₈", "nominal_atomic_percent": {"B": 20.0, "Co": 8.0, "Fe": 72.0}, "how_its_cells_were_made": "The learned potential PET-OMat-S 1.0 cooled 4 melts of about 100 atoms (starting temperature 2600 to 2700 K) at 72 to 75 K/ps, with its pressure corrected to DFT's, to 45% of their starting temperature, and then to 300 K in a few ps. VASP, in r²SCAN at one k-point, with collinear spin from a ferromagnetic start, then relaxed each glass's atoms and volume at 0 K. So fast a quench leaves more disorder than a real glass has, and the composition may really crystallise or unmix.", "cell": "Number 2 of 4. One cell's values scatter about the glass's.", "atoms_in_the_cell": {"B": 20, "Co": 8, "Fe": 72}, "structure": {"method": "A learned potential's quench, relaxed in r²SCAN by VASP.", "cubic_cell_side_angstrom": 10.155, "positions_angstrom": {"B": [[1.55, 0.76, 7.87], [2.23, 4.65, 7.33], [7.72, 1.74, 2.22], [5.62, 7.7, 2.72], [1.11, 4.65, 8.75], [8.1, 4.64, 3.89], [2.75, 7.96, 7.47], [10.06, 7.03, 6.55], [3.92, 0.9, 5.88], [8.38, 7.73, 3.82], [8.09, 6.46, 0.3], [6.28, 10.0, 0.18], [9.5, 9.62, 9.58], [4.27, 0.86, 2.66], [0.89, 2.22, 4.29], [4.44, 6.34, 10.12], [1.37, 9.35, 4.53], [7.28, 4.64, 8.01], [2.87, 4.46, 1.5], [1.62, 1.62, 1.27]], "Co": [[1.72, 3.22, 2.77], [3.47, 7.91, 9.34], [2.25, 8.18, 1.29], [6.28, 1.91, 0.71], [6.73, 6.23, 3.55], [5.11, 0.3, 4.45], [7.44, 4.53, 9.98], [9.37, 3.86, 2.09]], "Fe": [[6.22, 5.83, 6.5], [6.26, 6.15, 1.26], [7.93, 3.99, 6.2], [9.93, 7.69, 0.41], [9.84, 5.31, 0.03], [3.8, 6.42, 2.0], [1.41, 9.14, 9.0], [1.1, 5.95, 2.09], [9.78, 2.5, 6.03], [4.58, 4.3, 2.85], [3.93, 10.12, 0.62], [3.79, 5.86, 8.08], [5.0, 1.57, 8.98], [3.6, 2.4, 1.42], [3.1, 3.69, 9.2], [8.6, 6.18, 8.14], [3.32, 9.05, 5.4], [5.35, 3.97, 8.07], [9.72, 0.52, 7.37], [6.39, 8.42, 4.67], [5.44, 9.07, 8.75], [8.29, 6.27, 5.38], [5.94, 2.09, 3.3], [9.31, 3.63, 8.47], [7.97, 0.02, 3.55], [0.18, 4.99, 6.69], [8.36, 0.09, 1.01], [10.0, 0.51, 4.66], [5.24, 8.15, 0.76], [7.61, 8.1, 1.96], [1.11, 3.46, 0.45], [4.5, 6.71, 4.45], [6.16, 6.4, 8.91], [3.38, 9.98, 7.7], [2.58, 5.19, 3.84], [7.72, 0.74, 5.94], [7.62, 0.3, 8.73], [1.86, 3.62, 5.52], [4.05, 4.61, 5.86], [2.57, 1.41, 9.53], [9.03, 8.71, 5.48], [8.25, 2.54, 4.11], [2.18, 0.51, 3.08], [8.49, 2.52, 0.34], [0.17, 1.39, 9.6], [5.63, 0.06, 6.77], [1.24, 2.78, 7.79], [5.71, 2.36, 5.97], [3.61, 2.41, 4.31], [6.98, 3.92, 2.16], [0.24, 6.77, 4.48], [9.37, 8.41, 7.98], [3.52, 2.46, 7.11], [0.8, 9.91, 1.02], [7.23, 2.45, 8.01], [2.27, 6.47, 6.01], [6.07, 10.02, 2.19], [2.2, 7.7, 3.66], [4.94, 4.31, 0.37], [9.95, 1.54, 2.39], [1.85, 1.01, 5.81], [7.62, 8.29, 9.67], [1.11, 8.8, 6.49], [10.09, 4.37, 4.27], [8.84, 6.12, 2.42], [10.11, 8.74, 2.92], [7.17, 8.21, 7.08], [2.32, 5.83, 0.03], [4.74, 7.69, 6.8], [6.15, 4.23, 4.61], [1.15, 6.76, 8.29], [4.05, 8.9, 2.94]]}}, "density": {"method": "The volume that VASP's r²SCAN gave after the learned potential's quench.", "known_error": "Against 31 measured amorphous metals it was 3% high on average, and its root-mean-square error in a change was 9%.", "g_per_cm3": 7.47}}